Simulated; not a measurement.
{"formula": "SrTiIrO6", "space_group": "P312", "property": "effective masses", "method": {"name": "r²SCAN without spin–orbit coupling or phonons, as the bare bands' conductivity masses, averaged over each edge's carriers at 300 K", "program": "The DFT code and BoltzTraP2 26.3.1", "known_error": "We have no test on magnets or on bands as narrow as its electrons' and holes', whose masses depend strongly on the functional, and whose real carriers often hop as small polarons."}, "notes": ["A carrier's mass is the harmonic mean over directions.", "The distance to the next band is the least at one k-point, among the states within 0.1 eV of the edge.", "The masses are averaged over magnetic domains.", "Spin–orbit coupling on its heavy atoms can change the masses markedly.", "The moments are held in their order, which a real crystal may have lost at 300 K. Another order, even of nearly the same energy, can halve or double a heavy mass.", "The remaining notes are on the crystal's structure and ground state.", "With spin–orbit coupling a gap in r²SCAN is usually too narrow, so it needn't be nearer the real one than the gap without.", "The magnetic orders were compared without spin–orbit coupling, which is strong on Ir, and can change which is lowest.", "r²SCAN can choose the wrong magnetic order, or give one to a crystal that really has none."], "caution": "Some of these results are doubtful; see the notes after them.", "values": {"electron_mass_mₑ": 7.3, "electron_masses_by_direction_mₑ": {"in the ab plane": 5.2, "along c": 35}, "electron_density_of_states_mass_mₑ": 7.2, "effective_density_of_conduction_states_at_300_K_per_cm3": 4.9e+20, "distance_to_the_next_conduction_band_of_its_spin_eV": 0.07, "hole_mass_mₑ": 12, "hole_masses_by_direction_mₑ": {"in the ab plane": 13, "along c": 11}, "hole_density_of_states_mass_mₑ": 12, "effective_density_of_valence_states_at_300_K_per_cm3": 1.1e+21, "distance_to_the_next_valence_band_of_its_spin_eV": 0.13}, "structure": {"cell": {"a": 5.158, "c": 5.371}, "sites": [["Sr", "1a", 0, 0, 0], ["Ti", "1d", "1/3", "2/3", 0.5], ["Ir", "1f", "2/3", "1/3", 0.5], ["O", "6l", 0.3787, 0.0051, 0.6996]], "relaxed_in": "r²SCAN", "starting_structure": "a calculated one from the Alexandria database"}, "ground_state": {"method": "r²SCAN", "program": "dft", "energy_above_hull_meV_per_atom": 39, "magnetic_order": "antiferromagnetic", "kind_of_order_is_decided_in_this_method": false}, "notes_on_the_results": {"notes": ["The gap of these bands, 0.91 eV, is well under HSE06's, 2.10, so their edges may be other states than the real ones, or have other shapes.", "The magnetic cell is twice as large as the crystal's primitive cell. That folds the bands, so the next band can be the same one, brought from another wavevector.", "The remaining notes are on the crystal's structure and ground state.", "The magnetic order is undecided, since the states that were compared may fill their orbitals differently.", "Without a U, the gap in r²SCAN of a compound with moments on an open d shell can be several times too narrow."]}, "run_times": {"this_property": ["r²SCAN single point with band energies, 5 runs (18 atoms, 175 k-points, spin-polarised): from 19 s (bands at 1 k-point) to 65 s (bands at 320 k-points) on 16 vCPUs (AMD EPYC), summing to 4.2 min.", "BoltzTraP2, band interpolation and Boltzmann transport (18 atoms, 12 bands, 245 irreducible k-points): 7 s on 4 vCPUs (AMD EPYC).", "Together these used 68 vCPU-minutes."]}}